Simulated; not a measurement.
{"formula": "C4H20Cl4CoN2O4", "space_group": "P-1", "property": "magnetic ground state among collinear orders", "method": {"name": "r²SCAN+U+rVV10 (U = 2.3 eV on Co)", "program": "dft", "known_error": "On oxides and halides with a U in our tests, it told rightly whether a magnet has a net moment or is an antiferromagnet in 158 of 184, missed measured ordered moments by 0.3 μB on average, and gave an order to 10 of 11 that really have none. Its competing phases and elements may have used any of our builds. Put on one zero, their energies agreed within 0.13 meV per atom in nine of ten, but about one magnetic run in fifty ended in another state."}, "notes": ["The moments are spins alone, and a site's is that within a sphere whose radius is about 0.4 of its atom's shortest bond.", "In our tests on oxides, the gap in r²SCAN with a U missed measured ones by 0.5 eV on average, and was about as often too wide as too narrow."], "caution": "Some of these results are doubtful; see the notes after them.", "values": {"magnetic_order": "ferromagnetic", "kind_of_order_is_decided_in_this_method": false, "net_moment_μB_per_formula_unit": 3.0, "magnetisation_T": 0.1, "site_moments_μB": {"Co": 2.62}, "list_of_orders": [{"order": "spins opposed in all of the Co–Co pairs at 6.23 Å, all at 6.55 Å and none at 8.35 Å", "energy_meV_per_magnetic_atom": -0.7}, {"order": "spins opposed in all of the Co–Co pairs at 6.23 Å, none at 6.55 Å and none at 8.35 Å", "energy_meV_per_magnetic_atom": -0.7}, {"order": "spins opposed in all of the Co–Co pairs at 6.23 Å, none at 6.55 Å and all at 8.35 Å", "energy_meV_per_magnetic_atom": -0.7}, {"order": "spins opposed in all of the Co–Co pairs at 6.23 Å, all at 6.55 Å and all at 8.35 Å", "energy_meV_per_magnetic_atom": -0.7}, {"order": "parallel spins", "energy_meV_per_magnetic_atom": 0}]}, "structure": {"cell": {"a": 6.227, "b": 6.551, "c": 8.347, "alpha": 83.02, "beta": 86.02, "gamma": 85.74}, "sites": [["N", "2i", 0.309, 0.2568, 0.4266], ["H", "2i", 0.0384, 0.4988, 0.2283], ["H", "2i", 0.0893, 0.8061, 0.73], ["H", "2i", 0.1715, 0.4367, 0.0446], ["H", "2i", 0.2146, 0.8024, 0.2349], ["H", "2i", 0.2205, 0.3689, 0.4829], ["H", "2i", 0.231, 0.1225, 0.4505], ["H", "2i", 0.3941, 0.8466, 0.1013], ["H", "2i", 0.4362, 0.1948, 0.1978], ["H", "2i", 0.4567, 0.2344, 0.4787], ["H", "2i", 0.4435, 0.4549, 0.2367], ["Co", "1a", 0, 0, 0], ["C", "2i", 0.1348, 0.3788, 0.1706], ["C", "2i", 0.3449, 0.3221, 0.25], ["O", "2i", 0.0086, 0.2046, 0.173], ["O", "2i", 0.2417, 0.8181, 0.1172], ["Cl", "2i", 0.2088, 0.7504, 0.4907], ["Cl", "2i", 0.277, 0.1623, 0.8174]], "relaxed_in": "r²SCAN+U+rVV10 (U = 2.3 eV on Co)", "starting_structure": "a measured one from the Crystallography Open Database"}, "ground_state": {"method": "r²SCAN+U+rVV10", "program": "dft", "energy_above_hull_meV_per_atom": 79}, "notes_on_the_results": {"notes": ["By their coarse meshes of k-points, the list's energies can be several meV off.", "The lowest orders that were compared lie within 1 meV per magnetic atom of each other, so in this method the crystal would order only below about 10 K, if at all, unless other pairs of spins couple more strongly.", "The magnetic order is undecided, since the lowest states are too close to rank with confidence. One of them has opposed spins and no net moment, and the values are for another.", "No state is clearly lower than this one, of those found from nine collinear starts. The list's distances and energies, per Co, are from rougher runs with fewer k-points, on the structure relaxed from parallel spins. With the full k-points, and relaxed only where that promised a gain, the best other state lies 0.7 meV per Co lower. That is so slight that parallel spins are shown by convention. The gap depends on the order: in r²SCAN+U+rVV10 and on the same k-points, another state, with opposed spins and no net moment, has a gap that is 0.10 eV wider. The list leaves out further states, from 0.0 up.", "The electrons with a U may settle in several states, and this is the lowest that a search found in this cell."]}}